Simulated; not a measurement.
{"formula": "Zr2NiRuBi2", "space_group": "I-42d", "property": "Seebeck coefficient against doping and temperature", "of": {"carriers": "electrons"}, "method": {"name": "Boltzmann equation at a constant relaxation time, on r²SCAN's bands with spin–orbit coupling", "program": "The DFT code and BoltzTraP2 26.3.1", "known_error": "In our tests on 18 doped crystals with gaps under 1 eV in r²SCAN, it missed 76 measured coefficients by 24 μV/K in the median, and nine in ten by under 100."}, "notes": ["BoltzTraP2 interpolated the bands from 132 k-points that symmetry leaves distinct, and misses further points near the edges by about 2 meV.", "In an intermetallic compound of a transition metal, HSE06 can make the gap far too wide.", "Each mass is that of one parabolic band with as many electrons and the same conductivity or Seebeck coefficient. Those are of the electrons alone, and count the undoped crystal's own among them.", "The values without an axis are for grains of all orientations side by side.", "While one sign of carrier conducts, the coefficient depends on how the relaxation time changes with energy, and not on its length. The second set of values has scattering in proportion to the density of states, which in doped crystals missed measurements by more, nearly always falling short, and sometimes had the wrong sign.", "The highest power factor is sought among the dopings of 10¹⁷ to 10²¹ per cm³ that give the coefficient the carriers' own sign, and leave the Fermi level within 0.5 eV of the gap.", "Doping only moves the Fermi level in the static crystal's bands, which is crude at 10²¹ per cm³. Phonon drag and polarons are left out, and whether the crystal can be so doped or so heated isn't calculated.", "The remaining notes are on the crystal's structure and ground state.", "Without spin–orbit coupling, the gap in r²SCAN of a compound of Pb, Bi or Po can be far wider than the real one, as it is in PbTe and Bi₂Te₃."], "caution": "Some of these results are doubtful; see the notes after them.", "values": {"net_doping_per_cm3": [1e+18, 1e+19, 1e+20, 1e+21], "seebeck_coefficient_microvolt_per_K": {"300 K": [-512, -316, -140, -39], "600 K": [-414, -407, -220, -74], "900 K": [-85, -274, -267, -104]}, "seebeck_coefficient_with_scattering_by_density_of_states_microvolt_per_K": {"300 K": [-457, -263, -97, -19], "600 K": [-326, -350, -167, -39], "900 K": [-120, -255, -212, -58]}, "seebeck_coefficient_by_axis_microvolt_per_K": {"a": {"300 K": [-514, -318, -142, -40], "600 K": [-444, -410, -222, -76], "900 K": [-123, -297, -270, -105]}, "c": {"300 K": [-503, -307, -131, -31], "600 K": [-303, -394, -210, -66], "900 K": [48, -183, -255, -98]}}, "conductivity_over_relaxation_time_1e18_per_ohm_m_s": {"300 K": [0.037, 0.37, 3.5, 28], "600 K": [0.046, 0.33, 3.2, 27], "900 K": [0.36, 0.48, 3.0, 26]}, "conductivity_over_relaxation_time_by_axis_1e18_per_ohm_m_s": {"a": {"300 K": [0.044, 0.44, 4.2, 35], "600 K": [0.055, 0.41, 4.0, 34], "900 K": [0.42, 0.58, 3.7, 32]}, "c": {"300 K": [0.023, 0.22, 2.0, 14], "600 K": [0.029, 0.19, 1.8, 13], "900 K": [0.24, 0.29, 1.6, 12]}}, "undoped_seebeck_coefficient_microvolt_per_K": {"300 K": 11, "600 K": -31, "900 K": -54}, "undoped_seebeck_coefficient_with_scattering_by_density_of_states_microvolt_per_K": {"300 K": 382, "600 K": 41, "900 K": -98}, "undoped_seebeck_coefficient_by_axis_microvolt_per_K": {"a": {"300 K": -124, "600 K": -94, "900 K": -93}, "c": {"300 K": 330, "600 K": 152, "900 K": 79}}, "undoped_conductivity_over_relaxation_time_1e18_per_ohm_m_s": {"300 K": 6e-05, "600 K": 0.031, "900 K": 0.36}, "undoped_conductivity_over_relaxation_time_by_axis_1e18_per_ohm_m_s": {"a": {"300 K": 6.3e-05, "600 K": 0.035, "900 K": 0.41}, "c": {"300 K": 5.3e-05, "600 K": 0.024, "900 K": 0.25}}, "undoped_carriers_of_each_sign_per_cm3": {"300 K": 770000000000000.0, "600 K": 5e+17, "900 K": 6.8e+18}, "fermi_level_above_the_conduction_band_bottom_eV": {"300 K": [-0.09, -0.03, 0.05, 0.26], "600 K": [-0.23, -0.12, 0.02, 0.25], "900 K": [-0.25, -0.2, -0.04, 0.24]}, "conductivity_mass_in_electron_masses": {"300 K": [0.77, 0.77, 0.81, 1.0], "600 K": [0.85, 0.85, 0.87, 1.0], "900 K": [0.92, 0.92, 0.94, 1.1]}, "seebeck_mass_in_electron_masses": {"300 K": [1.2, 1.2, 1.2, 1.3], "600 K": [1.2, 1.2, 1.2, 1.3], "900 K": [1.2, 1.2, 1.2, 1.3]}, "highest_power_factor_over_relaxation_time_1e10_W_per_m_K2_s": {"300 K": 6.8, "600 K": 18, "900 K": 31}, "doping_at_that_power_factor_per_cm3": {"300 K": 1e+20, "600 K": 3e+20, "900 K": 5e+20}, "seebeck_coefficient_at_that_power_factor_microvolt_per_K": {"300 K": -128, "600 K": -140, "900 K": -151}, "gap_of_these_bands_eV": 0.53}, "structure": {"cell": {"a": 6.333, "c": 12.638}, "sites": [["Zr", "8d", 0.2538, 0.25, 0.125], ["Ni", "4a", 0, 0, 0], ["Ru", "4b", 0, 0, 0.5], ["Bi", "8d", 0.7592, 0.25, 0.125]], "relaxed_in": "r²SCAN", "starting_structure": "a calculated one from the Open Quantum Materials Database"}, "ground_state": {"method": "r²SCAN", "program": "dft", "energy_above_hull_meV_per_atom": 0, "magnetic_order": "none"}, "notes_on_the_results": {"notes": ["The undoped crystal's own electrons and holes change the coefficient by 10 μV/K or more up to 10¹⁸ per cm³ at 600 K and up to 10¹⁹ at 900 K, and the second set's often at heavier doping and lower temperature too. Those values hang on the gap, and on giving electrons and holes the same relaxation time. HSE06 gives these bands a gap of 0.67 eV.", "The bands have a gap of 0.53 eV, against a gap of 0.54 eV without spin–orbit coupling.", "Within 0.3 eV of their bottom, the conduction bands have minima at a point near k = (0, 0, 0.72) (2 valleys) and at the zone-boundary point k = (0, 0, 1) (one valley, in one spin–orbit branch, 0.06 eV higher). Here k is in the reciprocal axes of the conventional cell. Valleys with a barrier of under 15 meV between them count as one. Where the coupling parts the spins, a valley that is named for a point may lie beside it.", "The undoped values hang on the gap, and the coefficient above all on the assumption that electrons and holes have the same relaxation time. At 600 K the two sets disagree even in its sign, so the bands alone don't settle it. At 300 K they hold only for a perfect crystal, since a real one's defects can outnumber so few carriers. At 300 K the coefficient can be tens of μV/K off, since the sums count no state over 18 kT from the Fermi level."]}, "run_times": {"this_property": ["r²SCAN+SOC single point with band energies, 3 runs (12 atoms, 75 k-points): from 33 s (bands at 20 k-points) to 85 s (bands at 60 k-points) on 16 vCPUs (Intel Xeon), summing to 3.4 min.", "BoltzTraP2, band interpolation and Boltzmann transport (12 atoms, 28 bands, 132 irreducible k-points): 7 s on 4 vCPUs (AMD EPYC).", "BoltzTraP2, band interpolation and search for valleys (12 atoms, 28 bands, 132 irreducible k-points): 3 s on 4 vCPUs (AMD EPYC).", "Together these used 54 vCPU-minutes."]}}